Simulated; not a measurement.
{"material": "amorphous Zr₀.₇Si₀.₃O₁.₂₂N₀.₅₂ on Ge", "family": "amorphous insulators on silicon, germanium and other cubic channels", "design": {"channel": "Ge", "host": "Zr", "guest": "Si", "share": 0.3, "nitrogen": 0.3}, "what": "one cell of amorphous Zr₀.₇Si₀.₃O₁.₂₂N₀.₅₂", "formula": "Zr27N20O48Si12", "method": "Quenched from the melt with the learned potential PET-MAD, which also gave the vibrations, and relaxed with its cell in r²SCAN (our DFT code). The gap with vibrations is from one snapshot, so its difference from the gap at rest is noisy. A gap is at Γ. It passes over one filled level for every 20 anions, and up to as many empty ones that are spread over fewer than ten atoms. The optical permittivity is from r²SCAN in VASP.", "check_against_measurements": {"summary": "This method failed its check, against internal photoemission from one group on 12 channels and photoemission from seven groups on silicon. Between channels, a change in the insulator's conduction edge over the channel's valence edge was 0.68 eV off (root mean square), where 0.5 was allowed and predicting no change gives 0.70. A change of insulator was 0.69 eV off for electrons, against 0.64, and 0.87 for holes, against 0.92. Without silica, both were about twice as far off as predicting no change. Against internal photoemission, the conduction edges of insulators other than silica lay 0.5 eV too low on silicon, on average, and 0.5 eV too high on germanium. Barriers for holes were 0.7 eV too high on average, and Al₂O₃'s and HfO₂'s on silicon 0.9 to 2.3 eV too high. Nine of the alloy channels weren't compared, SiGe among them. The channel's gap, which the barrier for electrons subtracts, is unchecked, as are the density, the permittivity and the bonds.", "properties": {}}, "caveats": ["By our own rule, a cell is partly crystallised if its cations' strongest Bragg peak is over half a perfect crystal's. Glassy ones have 0.15 to 0.4 of it, and some lie between.", "The hybrid's gaps of these glasses can miss those of real films by about 2 eV either way. Silica's is 9.9 eV against a measured 8.9 (Afanas'ev and Stesmans, 2000)."], "quench_ps": 14.4, "partly_crystallised": false, "density_g_cm3": 4.635, "optical_permittivity_zz": 4.803, "gap_ev": {"r2scan": 3.093, "hse06": 3.915, "dielectric_dependent_pbe0": 4.329, "dielectric_dependent_pbe0_with_vibrations": 3.966}, "cations": {"Si": {"anions_around": 4.0, "median_bond_angstrom": 1.662}, "Zr": {"anions_around": 6.296, "median_bond_angstrom": 2.163}}, "largest_force_left_ev_angstrom": 0.027, "structure_from_learned_potential": {"lattice_angstrom": [[11.128, 0.0, 0.0], [0.0, 11.128, 0.0], [0.0, 0.0, 11.128]], "sites_fractional": [["O", 0.0881, 0.4157, 0.1376], ["Zr", 0.3315, 0.1441, 0.9759], ["O", 0.2205, 0.5297, 0.9732], ["O", 0.2558, 0.7833, 0.8486], ["Si", 0.5966, 0.0196, 0.4473], ["Si", 0.075, 0.1061, 0.0095], ["Si", 0.7929, 0.4595, 0.8898], ["Zr", 0.2059, 0.3448, 0.6649], ["Zr", 0.1816, 0.5818, 0.1858], ["Zr", 0.4615, 0.4338, 0.5839], ["N", 0.6966, 0.6564, 0.1963], ["N", 0.4645, 0.4994, 0.9341], ["O", 0.4235, 0.6045, 0.5107], ["O", 0.5886, 0.9486, 0.1046], ["O", 0.189, 0.7117, 0.6077], ["O", 0.241, 0.6892, 0.3577], ["O", 0.8324, 0.4543, 0.2241], ["Zr", 0.937, 0.4336, 0.4383], ["O", 0.4221, 0.8159, 0.4797], ["O", 0.0855, 0.878, 0.7162], ["O", 0.6734, 0.6472, 0.4588], ["O", 0.1727, 0.1692, 0.6607], ["O", 0.2958, 0.2068, 0.3177], ["Zr", 0.7289, 0.0528, 0.1707], ["O", 0.3791, 0.2873, 0.0781], ["N", 0.3632, 0.0122, 0.1195], ["O", 0.9247, 0.1799, 0.7882], ["O", 0.2898, 0.4009, 0.508], ["N", 0.6701, 0.8919, 0.5001], ["N", 0.5426, 0.3715, 0.4152], ["N", 0.5053, 0.7591, 0.9769], ["O", 0.5255, 0.9886, 0.3199], ["Zr", 0.5754, 0.6412, 0.8461], ["Zr", 0.5708, 0.7294, 0.5766], ["Zr", 0.786, 0.1693, 0.8908], ["Zr", 0.0405, 0.0697, 0.7099], ["O", 0.481, 0.2091, 0.886], ["N", 0.8776, 0.7865, 0.5964], ["O", 0.9115, 0.4679, 0.9814], ["Zr", 0.8148, 0.7809, 0.4203], ["O", 0.2707, 0.9784, 0.4251], ["Zr", 0.1846, 0.3439, 0.3698], ["O", 0.314, 0.4986, 0.7378], ["O", 0.6141, 0.2892, 0.6176], ["N", 0.8289, 0.9486, 0.2876], ["O", 0.8079, 0.1966, 0.0972], ["O", 0.9945, 0.5503, 0.5832], ["Zr", 0.2293, 0.0357, 0.2584], ["Si", 0.379, 0.6915, 0.4028], ["N", 0.9187, 0.0425, 0.5727], ["Zr", 0.003, 0.8643, 0.1934], ["Zr", 0.3232, 0.8365, 0.0116], ["Si", 0.4975, 0.0375, 0.1815], ["N", 0.9816, 0.9932, 0.0381], ["O", 0.0744, 0.343, 0.5293], ["Zr", 0.6766, 0.5175, 0.3168], ["Zr", 0.7666, 0.9502, 0.6548], ["O", 0.8873, 0.608, 0.3957], ["Zr", 0.9114, 0.0875, 0.3978], ["O", 0.0547, 0.0264, 0.2956], ["O", 0.7547, 0.9964, 0.9818], ["Zr", 0.5102, 0.629, 0.1244], ["Zr", 0.9296, 0.3146, 0.1661], ["O", 0.0662, 0.4403, 0.775], ["N", 0.8828, 0.901, 0.8103], ["N", 0.6699, 0.0698, 0.7747], ["Zr", 0.0938, 0.3988, 0.956], ["Si", 0.9719, 0.5399, 0.7238], ["O", 0.2521, 0.3299, 0.8779], ["O", 0.725, 0.5834, 0.9384], ["Si", 0.8797, 0.9148, 0.9602], ["O", 0.0066, 0.2384, 0.9942], ["N", 0.0228, 0.6717, 0.1689], ["O", 0.5638, 0.564, 0.6805], ["Zr", 0.5449, 0.3445, 0.0083], ["Si", 0.3238, 0.4717, 0.8809], ["Zr", 0.5831, 0.9215, 0.9011], ["Si", 0.9554, 0.7985, 0.7242], ["Si", 0.2192, 0.8107, 0.7101], ["Zr", 0.0792, 0.6739, 0.4614], ["N", 0.6963, 0.1395, 0.4291], ["N", 0.4826, 0.0456, 0.5535], ["N", 0.6156, 0.8028, 0.75], ["O", 0.4731, 0.6712, 0.2965], ["Si", 0.6561, 0.2817, 0.4741], ["O", 0.3238, 0.6849, 0.1143], ["N", 0.565, 0.1752, 0.1765], ["Zr", 0.8515, 0.62, 0.1087], ["N", 0.7103, 0.3366, 0.9058], ["N", 0.5591, 0.4486, 0.1701], ["O", 0.1627, 0.0808, 0.8938], ["O", 0.4173, 0.9844, 0.8922], ["Si", 0.3658, 0.9496, 0.5274], ["O", 0.3014, 0.4439, 0.2636], ["O", 0.7673, 0.3775, 0.4572], ["O", 0.1808, 0.8811, 0.1485], ["O", 0.0947, 0.512, 0.3581], ["Zr", 0.5177, 0.1602, 0.7061], ["O", 0.9889, 0.67, 0.7887], ["O", 0.0049, 0.8106, 0.3805], ["Zr", 0.4449, 0.3181, 0.2587], ["O", 0.8648, 0.7952, 0.0408], ["O", 0.1725, 0.1473, 0.1095], ["O", 0.8394, 0.4865, 0.7536], ["O", 0.3082, 0.914, 0.6574], ["O", 0.3899, 0.2885, 0.6723], ["N", 0.9777, 0.2663, 0.3313]]}, "structure_after_r2scan": {"lattice_angstrom": [[11.368, -0.167, -0.069], [-0.167, 11.005, -0.208], [-0.069, -0.208, 11.026]], "sites_fractional": [["O", 0.0904, 0.4175, 0.1346], ["Zr", 0.3303, 0.1387, 0.9736], ["O", 0.2231, 0.5291, 0.975], ["O", 0.2492, 0.7866, 0.8457], ["Si", 0.5949, 0.0158, 0.4487], ["Si", 0.079, 0.1033, 0.0121], ["Si", 0.7939, 0.4533, 0.8857], ["Zr", 0.209, 0.3465, 0.6605], ["Zr", 0.1856, 0.585, 0.1838], ["Zr", 0.4624, 0.4309, 0.5781], ["N", 0.7065, 0.6606, 0.2074], ["N", 0.4648, 0.4966, 0.9308], ["O", 0.4239, 0.5993, 0.5013], ["O", 0.587, 0.9538, 0.1062], ["O", 0.1858, 0.7171, 0.6018], ["O", 0.2401, 0.692, 0.3572], ["O", 0.832, 0.4522, 0.2179], ["Zr", 0.9396, 0.4308, 0.4384], ["O", 0.4159, 0.8148, 0.4977], ["O", 0.0784, 0.8792, 0.7146], ["O", 0.6747, 0.6397, 0.4591], ["O", 0.1644, 0.1711, 0.6599], ["O", 0.2961, 0.2109, 0.3175], ["Zr", 0.7225, 0.0595, 0.1847], ["O", 0.3821, 0.2875, 0.0754], ["N", 0.3634, 0.011, 0.1206], ["O", 0.9206, 0.1815, 0.7937], ["O", 0.2927, 0.3952, 0.5035], ["N", 0.667, 0.8884, 0.4983], ["N", 0.5484, 0.3692, 0.4128], ["N", 0.5093, 0.7567, 0.9765], ["O", 0.5213, 0.9844, 0.3204], ["Zr", 0.5806, 0.6384, 0.8475], ["Zr", 0.5707, 0.7265, 0.5741], ["Zr", 0.7857, 0.1651, 0.8962], ["Zr", 0.0358, 0.072, 0.7138], ["O", 0.4764, 0.2061, 0.8842], ["N", 0.8684, 0.786, 0.5964], ["O", 0.9123, 0.4607, 0.9776], ["Zr", 0.8102, 0.7775, 0.4136], ["O", 0.2784, 0.9782, 0.425], ["Zr", 0.1822, 0.3466, 0.3631], ["O", 0.3125, 0.5011, 0.7382], ["O", 0.6198, 0.2926, 0.6153], ["N", 0.8304, 0.9517, 0.2869], ["O", 0.8058, 0.1948, 0.1007], ["O", 0.9938, 0.5536, 0.5826], ["Zr", 0.2341, 0.0351, 0.2601], ["Si", 0.3751, 0.6946, 0.4052], ["N", 0.915, 0.0432, 0.5741], ["Zr", 0.0075, 0.8617, 0.1896], ["Zr", 0.324, 0.8338, 0.0111], ["Si", 0.4949, 0.0391, 0.1843], ["N", 0.9845, 0.992, 0.0413], ["O", 0.0781, 0.3456, 0.5258], ["Zr", 0.6839, 0.5102, 0.3176], ["Zr", 0.768, 0.9502, 0.6544], ["O", 0.8888, 0.6055, 0.3954], ["Zr", 0.922, 0.0827, 0.397], ["O", 0.0637, 0.0247, 0.3017], ["O", 0.7554, 0.991, 0.9893], ["Zr", 0.5159, 0.6401, 0.1343], ["Zr", 0.9325, 0.3157, 0.1612], ["O", 0.0683, 0.4435, 0.7718], ["N", 0.8805, 0.9027, 0.8129], ["N", 0.6674, 0.0665, 0.7791], ["Zr", 0.0943, 0.397, 0.9509], ["Si", 0.9724, 0.5382, 0.7236], ["O", 0.2506, 0.3293, 0.8735], ["O", 0.7296, 0.5788, 0.9365], ["Si", 0.8772, 0.9138, 0.9652], ["O", 0.0124, 0.2342, 0.9983], ["N", 0.0247, 0.6692, 0.1691], ["O", 0.5617, 0.5616, 0.6775], ["Zr", 0.5424, 0.3493, 0.0054], ["Si", 0.3238, 0.4715, 0.8809], ["Zr", 0.5815, 0.9218, 0.9022], ["Si", 0.9488, 0.7981, 0.7248], ["Si", 0.2116, 0.819, 0.7088], ["Zr", 0.0734, 0.6784, 0.4554], ["N", 0.6941, 0.136, 0.4234], ["N", 0.4865, 0.0461, 0.5573], ["N", 0.6141, 0.7993, 0.7506], ["O", 0.4717, 0.6966, 0.3007], ["Si", 0.6581, 0.2801, 0.4702], ["O", 0.3305, 0.6858, 0.1148], ["N", 0.5597, 0.1801, 0.1857], ["Zr", 0.8528, 0.6171, 0.1096], ["N", 0.7061, 0.3314, 0.9045], ["N", 0.5558, 0.4579, 0.1733], ["O", 0.1602, 0.0788, 0.8919], ["O", 0.4158, 0.9762, 0.8987], ["Si", 0.3652, 0.9531, 0.5348], ["O", 0.2988, 0.4497, 0.262], ["O", 0.7701, 0.375, 0.4489], ["O", 0.1813, 0.8776, 0.1443], ["O", 0.093, 0.5124, 0.3578], ["Zr", 0.5255, 0.1687, 0.7064], ["O", 0.9833, 0.6723, 0.7906], ["O", 0.997, 0.8151, 0.3806], ["Zr", 0.4417, 0.3223, 0.2583], ["O", 0.8688, 0.7919, 0.0431], ["O", 0.1793, 0.145, 0.111], ["O", 0.8428, 0.4773, 0.7497], ["O", 0.2968, 0.9295, 0.6616], ["O", 0.3938, 0.2877, 0.6689], ["N", 0.9785, 0.2655, 0.326]]}, "run_times": ["r²SCAN and HSE06 on the channel's crystal in our DFT code (8 atoms): 44 s on 16 vCPUs (Intel Xeon).", "melt, quench and vibrations of the glass with PET-MAD, 6 runs (107 atoms): 1,400 to 2,606 s each on 4 vCPUs (AMD EPYC, Intel Xeon).", "r²SCAN relaxation of the glass in our DFT code, 6 runs (107 atoms): 253 to 746 s each on 16 vCPUs (AMD EPYC, Intel Xeon).", "levels of the glass in our DFT code, once with HSE06 and twice with dielectric-dependent PBE0, 6 runs (107 atoms): 296 to 709 s each on 16 vCPUs (Intel Xeon).", "melt and quench of the insulator on the channel with PET-MAD, 10 runs (239 atoms): 594 to 1,401 s each on 16 vCPUs (AMD EPYC, Intel Xeon).", "r²SCAN relaxation of the stack in our DFT code, 10 runs (239 atoms): 313 to 1,068 s each on 16 vCPUs (AMD EPYC, Intel Xeon)."]}